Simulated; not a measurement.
{"formula": "NaGeNbO5", "space_group": "P2_1/c", "property": "orbital make-up of the electronic states", "method": {"name": "r²SCAN, with Löwdin's projections of the states", "program": "our DFT code", "known_error": "In our tests on 61 crystals, our DFT code and VASP agreed within 0.05 eV on a centre and 1 point on a share nine times in ten, but another choice of orbitals often changes a share by 10 to 60% of itself, and typically moves a centre by 0.1 eV, or by 0.3 for an early metal's d and 0.7 for a metal's p."}, "notes": ["Our DFT code projects the states on free atoms' orbitals, made orthogonal by Löwdin's method, and our own script averages over energy, so counts and shares are approximate.", "A shell's centre is the mean energy of the middle 80% of its filled states, over all its element's atoms, and its marks are the means around their 10% and 90% points. Its count includes its share of the bonds, so a formally empty shell has one too.", "What a shell has below the lowest energy that is counted, as in the 2s bands of N, O and F, is left out, so its count can be short.", "Energies are from the valence-band top, and states are counted down to −12 eV, or −17 for Ge 4s. A shell may have gaps between its marks, so its centre is a mean and needn't be a level. Weight in a distant band can pull a mark far out, and the centre too.", "The shares of the highest filled and the lowest empty state are means over any states that are degenerate with them. Those within 0.3 eV can differ, since a flatter band nearby can outweigh that state.", "The rest of the states lies in shells that aren't named, such as most elements' outer s, or in no orbital, as between the atoms. Most metals' empty p shells aren't projected on, so their neighbours' counts and shares take in part of that weight.", "The remaining notes are on the crystal's structure and ground state.", "In a wide-gap oxide of Ti, V, Nb, Ta, Mo or W, the gap in r²SCAN is typically 0 to 15% below the measured edge of absorption, by our tests."], "structure": {"cell": {"a": 6.793, "b": 8.91, "c": 7.529, "beta": 115.27}, "sites": [["Na", "4e", 0.2406, 0.0813, 0.2056], ["Ge", "4e", 0.2458, 0.0634, 0.7478], ["Nb", "4e", 0.2596, 0.7389, 0.9797], ["O", "4e", 0.0459, 0.1805, 0.5816], ["O", "4e", 0.1517, 0.5494, 0.3862], ["O", "4e", 0.2533, 0.6784, 0.7475], ["O", "4e", 0.3619, 0.5467, 0.125], ["O", "4e", 0.4367, 0.189, 0.9094]], "relaxed_in": "r²SCAN", "starting_structure": "a measured one from the Crystallography Open Database"}, "values": {"filled_shells": {"Ge 4s": {"electrons_per_atom": 0.5, "centre_eV": -6.8, "lower_mark_eV": -7.1, "upper_mark_eV": -5.5}, "Ge 4p": {"electrons_per_atom": 0.9, "centre_eV": -3.79, "lower_mark_eV": -4.7, "upper_mark_eV": -1.7}, "Nb 4d": {"electrons_per_atom": 2.5, "centre_eV": -3.33, "lower_mark_eV": -5.2, "upper_mark_eV": -1.5}, "O 2p": {"electrons_per_atom": 5.0, "centre_eV": -1.97, "lower_mark_eV": -4.7, "upper_mark_eV": -0.4}}, "shares_within_0.3_eV_of_the_valence_band_top_percent": {"O 2p": 97, "Nb 4d": 1, "the rest": 2}, "shares_within_0.3_eV_of_the_conduction_band_bottom_percent": {"Nb 4d": 70, "O 2p": 15, "Ge 4s": 7, "Ge 4p": 3, "the rest": 5}, "shares_of_the_highest_filled_state_percent": {"O 2p": 98, "Nb 4d": 1, "the rest": 1}, "shares_of_the_lowest_empty_state_percent": {"Nb 4d": 67, "O 2p": 15, "Ge 4s": 11, "Ge 4p": 1, "the rest": 6}}, "ground_state": {"method": "r²SCAN", "program": "our DFT code", "energy_above_hull_meV_per_atom": 0, "magnetic_order": "none"}, "run_times": {"this_property": ["Our DFT code, r²SCAN single point with density of states (32 atoms, 48 k-points, 504-point k-mesh for the density of states): 71 s on 16 vCPUs (AMD EPYC)."]}}